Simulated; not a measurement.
{"formula": "Nb2WO6", "space_group": "P4_2/mnm", "property": "effective masses", "method": {"name": "r²SCAN+U without spin–orbit coupling or phonons, as the bare bands' conductivity masses, averaged over each edge's carriers at 300 K", "program": "The DFT code and BoltzTraP2 26.3.1", "known_error": "We have no test on magnets, whose masses depend strongly on the functional and the U."}, "notes": ["A carrier's mass is the harmonic mean over directions.", "The distance to the next band is the least at one k-point, among the states within 0.1 eV of the edge.", "Spin–orbit coupling on its heavy atoms can change the masses markedly.", "The moments are held in their order, which a real crystal may have lost at 300 K. Another order, even of nearly the same energy, can halve or double a heavy mass.", "These masses can depend strongly on the U, and with the same U two codes differed by a quarter in one of our tests. Real carriers in such a crystal may hop as small polarons, which are left out.", "Coordinates of k are in the reciprocal axes of the conventional cell.", "The remaining notes are on the crystal's structure and ground state.", "The gap in r²SCAN+U may be too narrow, but a U on Mo or W can also open a gap in a crystal that is really a metal.", "The magnetic orders were compared without spin–orbit coupling, which is strong on W, and can change which is lowest.", "r²SCAN+U can choose the wrong magnetic order, or give one to a crystal that really has none."], "caution": "Some of these results are doubtful; see the notes after them.", "structure": {"cell": {"a": 4.844, "c": 9.114}, "sites": [["Nb", "4e", 0, 0, 0.3378], ["W", "2a", 0, 0, 0], ["O", "4f", 0.2995, 0.2995, 0], ["O", "8j", 0.2928, 0.2928, 0.328]], "relaxed_in": "r²SCAN+U (U = 3 eV on W)", "starting_structure": "a guess, made by putting other elements into another crystal's structure, and relaxing or resizing it with learned potentials"}, "values": {"electron_mass_mₑ": 1.1, "electron_masses_by_direction_mₑ": {"in the ab plane": 0.99, "along c": 1.3}, "electron_density_of_states_mass_mₑ": 1.6, "effective_density_of_conduction_states_at_300_K_per_cm3": 5.2e+19, "conduction_bottom_at": "near k = (0.2, 0.2, 0)", "distance_to_the_next_conduction_band_of_its_spin_eV": 0.31, "hole_mass_mₑ": 1.5, "hole_masses_by_direction_mₑ": {"in the ab plane": 1.8, "along c": 1.1}, "hole_density_of_states_mass_mₑ": 4.7, "effective_density_of_valence_states_at_300_K_per_cm3": 2.6e+20, "valence_top_at": "near k = (0.24, 0.24, 0.5)", "distance_to_the_next_valence_band_of_its_spin_eV": 0.68}, "ground_state": {"method": "r²SCAN+U", "program": "dft", "energy_above_hull_meV_per_atom": 82, "magnetic_order": "antiferromagnetic", "kind_of_order_is_decided_in_this_method": false}, "notes_on_the_results": {"notes": ["The conduction band comes within 0.02 eV of its bottom at a point near k = (0.2, 0.2, 0) too.", "HSE06 puts the conduction bottom at Z, so the electrons' masses may differ from these.", "HSE06 puts the valence top at M, so the holes' masses may differ from these.", "The real crystal may be a metal, without these band edges.", "The remaining notes are on the crystal's structure and ground state.", "The lowest calculated mixture of competing phases rests on the fitted energy of W, with which that metal's compounds are usually off by 0.1 eV for each of its atoms, and seldom by over 0.3. Alloys and other metal-rich compounds of W are left out in r²SCAN+U, and one of them might lower the mixture.", "Against the structure on which the magnetic orders were first compared, the lowest one's relaxation strains the crystal by up to 3.7% and shifts atoms by up to 0.12 Å."]}, "run_times": {"this_property": ["r²SCAN+U single point with band energies, 6 runs (18 atoms, 192 k-points, spin-polarised): from 16 s (bands at 1 k-point) to 73 s (bands at 320 k-points) on 16 vCPUs (Intel Xeon), summing to 4.0 min.", "BoltzTraP2, band interpolation and Boltzmann transport (18 atoms, 8 bands, 560 irreducible k-points): 6 s on 4 vCPUs (Intel Xeon).", "Together these used 64 vCPU-minutes."]}}